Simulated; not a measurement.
{"formula": "Ga2S3", "space_group": "Cc", "property": "the electronic and static permittivities, Born charges and optical vibrations at Γ", "method": {"name": "the dielectric response, starting from the crystal as relaxed in PBE0", "program": "our DFT code", "run_in": "PBE0", "by_quantity": ["birefringence: PBE0, of the electrons alone, at long wavelengths; in size", "refractive index: PBE0, of the electrons alone, at long wavelengths"], "in_general": "Perturbation theory gives the electronic permittivity and, except in most magnets, the Born charges. Where it can't take the ground state's functional, another stands in. Harmonic vibrations give the ions' part. Against measurements, r²SCAN's electronic permittivity was typically 5% off (HSE06's 2%), at worst 31% high or 66% low, and the top frequency 3%. Across 120 crystals, r²SCAN's static permittivity was typically 4% off below 20, and 21% above. Our DFT code gives the electrons' response and force constants. A repeat uses VASP. Our own scripts take slopes where runs give only forces or Berry phases, impose symmetry and sum rules, find the modes, and apply Gonze and Lee's formulas.", "caveats": ["Our DFT code calculated the response to a field and the vibrations at Γ by perturbation theory in PBE0, for the relaxed crystal. The force constants come from a coarser k-mesh than usual, and are corrected by the change that r²SCAN shows between the two. The field's k-mesh was a little too coarse. So the response is corrected by two thirds of the change that r²SCAN shows from that mesh to a converged one, since HSE06's electronic permittivity changed by about that share in our tests.", "Those differ slightly, which adds to the error of any difference between the runs, and can by itself fail a check."]}, "structure": {"cell": {"a": 11.327, "b": 6.492, "c": 7.07, "beta": 121.16}, "sites": [["Ga", "4a", 0, 0.0655, 0], ["Ga", "4a", 0.159, 0.4024, 0.4897], ["S", "4a", 0.0323, 0.4108, 0.1072], ["S", "4a", 0.2004, 0.0913, 0.6346], ["S", "4a", 0.3633, 0.4165, 0.1173]], "relaxed_in": "PBE0", "starting_structure": "a measured one from the Crystallography Open Database"}, "values": {"electronic_permittivity": 5.14, "static_permittivity": 9.1, "refractive_index": 2.267, "birefringence": 0.061, "lowest_optical_vibration_at_Γ_in_cm⁻¹": 74, "highest_vibration_at_Γ_without_the_longitudinal_shift_in_cm⁻¹": 411, "highest_vibration_at_Γ_with_the_longitudinal_shift_in_cm⁻¹": 439}, "notes_on_the_results": {"notes": ["Our DFT code calculated the response to a field and the vibrations at Γ by perturbation theory in PBE0, for the relaxed crystal. The force constants come from a coarser k-mesh than usual, and are corrected by the change that r²SCAN shows between the two. The field's k-mesh was a little too coarse. So the response is corrected by two thirds of the change that r²SCAN shows from that mesh to a converged one, since HSE06's electronic permittivity changed by about that share in our tests. Uncorrected, its mean is 5.06.", "Electronic permittivity ε∞, with the ions held: 5.14 along b, and from 5.00 to 5.28 in the plane of a and c, with a mean of 5.14. Well below the gap and above the vibrations, the mean gives a refractive index of 2.267, and the birefringence is 0.061.", "Born charges in e, as means over directions: Ga1 +2.69 (principal values +2.43, +2.56 and +3.09), Ga2 +2.68 (principal values +2.30, +2.65 and +3.08), S1 −1.89 (principal values −2.50, −2.28 and −0.90), S2 −1.61 (principal values −2.49, −1.26 and −1.07), S3 −1.87 (principal values −2.40, −2.32 and −0.89).", "Static permittivity, with the ions free and the cell held: 8.22 along b, and from 7.44 to 11.5 in the plane of a and c, with a mean of 9.07. Of the 3.93 that the ions add to the mean, 0.86 comes from the vibration at 87 cm⁻¹ (kinetic energy 66% S and 34% Ga), 0.69 from that at 309 cm⁻¹ (72% S and 28% Ga) and 0.33 from that at 324 cm⁻¹ (80% S and 20% Ga). The lowest vibration that adds 0.1 or more is at 74 cm⁻¹ (54% Ga and 46% S), and adds 0.26. The polar vibrations' mean frequency, weighted by what each adds and taken over inverse squares, is 131 cm⁻¹.", "Optical vibrations at Γ, without the longitudinal shift, run from 74 to 411 cm⁻¹, and number 27. The lowest one's kinetic energy is 54% Ga and 46% S, and the highest one's 80% S and 20% Ga. With the field that a long polar wave brings, the highest frequency in any direction is 439 cm⁻¹, and that vibration's kinetic energy is 72% S and 28% Ga."]}, "run_times": {"this_calculation": ["Our DFT code, PBE0 DFPT Γ-point phonons with their ground state (10 atoms, 16 k-points): 14 min on 16 vCPUs (AMD EPYC).", "Our DFT code, r²SCAN DFPT Γ-point phonons with their ground state, 2 runs (10 atoms): 10 s (16 k-points) and 15 s (72 k-points) on 16 vCPUs (AMD EPYC).", "Our DFT code, PBE0 single point (10 atoms, 3×3×3 k-mesh): 11 s on 16 vCPUs (AMD EPYC).", "Our DFT code, PBE0 DFPT permittivity and Born charges with their ground state (10 atoms, 3×3×3 k-mesh): 2.7 min on 16 vCPUs (AMD EPYC).", "Our DFT code, r²SCAN DFPT permittivity and Born charges with their ground state (10 atoms, 3×3×3 k-mesh): 22 s on 16 vCPUs (AMD EPYC).", "Our DFT code, r²SCAN DFPT permittivity and Born charges with their ground state (10 atoms, 72 k-points, further k-points of its own for the field's response): 25 s on 16 vCPUs (AMD EPYC).", "Together these used 4.8 vCPU-hours."]}}